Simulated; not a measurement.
{"formula": "Mg3PtZn", "space_group": "Pmmn", "property": "relaxed structure and formation energy", "method": {"name": "r²SCAN", "program": "our DFT code", "known_error": "On alloys and other crystals with few anions or none in our tests, it missed measured formation enthalpies by 0.05 eV per atom and volumes by 1.5% on average. Its competing phases and elements may have used any of our builds. Put on one zero, their energies agreed within 0.13 meV per atom in nine of ten, but about one magnetic run in fifty ended in another state."}, "notes": ["A learned potential took the relaxation's first steps, and DFT finished it. No distortion of lower symmetry was looked for, except any that an order of spins or orbitals brings, so the crystal may be unstable against one.", "The values with spin–orbit coupling rest on a further run, with no atom moved. All the others leave it out. In our tests on six compounds, our DFT code and VASP differed by 0.01 eV per atom on average in the coupling's effect on the formation energy.", "The hull is built from a list of measured and predicted phases of these elements, in the same method. Most of those were relaxed by a learned potential and then loosely by DFT, which in a few left the potential's cell as it was.", "In our tests the cohesive energies of 22 transition metals missed by 0.4 eV per atom on average, and a compound carries its elements' errors in proportion.", "The states at the Fermi level are averaged over about 0.1 eV.", "A label such as Mg1 counts that element's sites, in the structure's order.", "The formation energy is relative to hcp Mg, fcc Pt and hcp Zn.", "Our list of phases has no other structure of this formula, so none was compared."], "structure": {"origin_choice": 2, "cell": {"a": 4.37, "b": 7.66, "c": 5.5}, "sites": [["Mg", "2a", 0.25, 0.25, 0.242], ["Mg", "4e", 0.25, 0.0564, 0.72], ["Pt", "2b", 0.25, 0.75, 0.4913], ["Zn", "2b", 0.25, 0.75, 0.0361]], "relaxed_in": "r²SCAN", "before_relaxation": {"source": "a calculated one from the Alexandria database", "space_group": "Pmmn", "origin_choice": 2, "cell": {"a": 4.414, "b": 7.676, "c": 5.561}, "sites": [["Mg", "2a", 0.25, 0.25, 0.2425], ["Mg", "4e", 0.25, 0.0568, 0.7203], ["Pt", "2b", 0.25, 0.75, 0.4908], ["Zn", "2b", 0.25, 0.75, 0.034]]}}, "values": {"formation_energy_eV_per_atom": -0.463, "energy_above_hull_meV_per_atom": 70, "cohesive_energy_eV_per_atom": 2.92, "band_gap_eV": 0.0, "states_at_fermi_level_per_eV_per_atom": 0.39, "unenhanced_sommerfeld_coefficient_mJ_per_K2_per_mol_of_atoms": 0.93, "density_g_per_cm3": 6.01, "volume_Å3_per_atom": 18.41, "magnetic_order": "none", "formation_energy_with_spin_orbit_eV_per_atom": -0.449, "band_gap_with_spin_orbit_eV": 0.0, "states_at_fermi_level_with_spin_orbit_per_eV_per_atom": 0.4, "dimensions_of_bonding": 3, "is_polar": false, "nearest_neighbours_Å": {"Pt–Zn": 2.5, "Mg–Pt": 2.63}, "neighbours": {"Mg1": "2 Pt at 2.63 Å, 2 Zn at 2.67 Å and 8 Mg (2 at 3.02, 4 at 3.21 and 2 at 3.23 Å)", "Mg2": "3 Pt (1 at 2.66 and 2 at 2.89 Å), 3 Zn (1 at 2.92 and 2 at 2.96 Å) and 7 Mg at 2.97 to 3.37 Å", "Pt": "2 Zn at 2.50 and 3.00 Å and 8 Mg (2 at 2.63, 2 at 2.66 and 4 at 2.89 Å)", "Zn": "2 Pt at 2.50 and 3.00 Å and 8 Mg (2 at 2.67, 2 at 2.92 and 4 at 2.96 Å)"}, "lowest_mixture_of_other_formulas": [{"formula": "Mg3Pt", "space_group": "P6_3cm", "share_of_atoms": 0.64, "formation_energy_eV_per_atom": -0.62, "structure_is_from": "the Materials Project"}, {"formula": "Mg2PtZn3", "space_group": "R-3m", "share_of_atoms": 0.24, "formation_energy_eV_per_atom": -0.485, "structure_is_from": "Alexandria"}, {"formula": "MgZn2", "space_group": "P6_3/mmc", "share_of_atoms": 0.12, "formation_energy_eV_per_atom": -0.165, "structure_is_from": "the Materials Project"}], "energy_above_that_mixture_meV_per_atom": 70}, "notes_on_the_results": {"notes": ["No lower state came from starting with parallel spins."]}, "run_times": {"relaxation_and_ground_state": ["The learned potential PET-MAD, first guess at the structure, which DFT may not use (10 atoms): 16 s on 4 vCPUs (AMD EPYC).", "Our DFT code, r²SCAN single point, 5 runs (10 atoms): from 8 s (180 k-points, light settings) to 18 s (490 k-points) on 4 vCPUs (AMD EPYC), summing to 68 s.", "Our DFT code, r²SCAN relaxation, 2 runs (10 atoms, 5 steps): 9 s (224 k-points) and 13 s (490 k-points) on 16 vCPUs (AMD EPYC).", "Our DFT code, r²SCAN single point with band energies (10 atoms, 252 k-points, bands at 220 k-points): 13 s on 16 vCPUs (AMD EPYC).", "Our DFT code, r²SCAN single point with density of states (10 atoms, 108 k-points, 864-point k-mesh for the density of states): 7 s on 16 vCPUs (AMD EPYC).", "Our DFT code, r²SCAN+SOC single point with density of states (10 atoms, 108 k-points, 864-point k-mesh for the density of states): 32 s on 16 vCPUs (AMD EPYC).", "Together these used 25 vCPU-minutes."]}}